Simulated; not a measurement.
{"reaction": "[Sn(OH)₄(H₂O)₂] + H₃PO₄ ⇌ [Sn(H₂PO₄)(OH)₃(H₂O)₂] + H₂O", "what": "Exchange of hydroxide, oxide or water for H₃PO₄, to give Sn(IV) with 1 × phosphate, at a net charge of 0", "ligand": {"name": "phosphate", "as_a_neutral_molecule": "H₃PO₄", "SMILES_without_its_movable_protons,_and_with_its_donors_numbered": "[O-:1]P([O-:2])([O-:3])=[O:4]"}, "about": "An equilibrium in water at 25 °C and infinite dilution, of the sort that decides what wet etches, cleans and polishes dissolve and keep in solution. A complex here has one central atom, and is given in its lowest form found, with whatever number of bound waters that has. Ions and ligands are crossed to fill series, so many of these species would really precipitate, polymerise or react further, or form too slowly to be seen, and none of that is considered.", "series": ["Exchange of hydroxide, oxide or water for H₃PO₄, to give M(IV) with 1 × phosphate, at a net charge of 0", "Exchange of hydroxide, oxide or water for L, with a charge of 0, to give Sn(IV) with 1 × L, at a net charge of 0", "Exchange of hydroxide, oxide or water for H₃PO₄, to give Sn(IV) with n × phosphate, at a net charge of 0", "Exchange of hydroxide, oxide or water for H₃PO₄, to give Sn(IV) with 1 × phosphate, at a net charge of q"], "method": {"solvent": "There are two models of the water, both inside a continuum. The fuller one gives each solute 12 explicit outer waters, beyond any that are bound to its centre. The other has no outer waters. The continuum has no hydrogen bonds, and hydrates small or highly charged ions too weakly, so without outer waters a reaction that neutralises charge is often too favourable by many powers of ten.", "structures": "The learned potential OrbMol-v2, with a cheap continuum and corrections from DFT, searched the number of bound waters, the donors, the protons' places, the shape and the conformation. The lowest forms were then relaxed in B3LYP-D4 by PySCF, in C-PCM water with SMD's radii, with def2-SVP on H to F, def2-TZVP on heavier atoms (less the main groups' f functions), and diffuse functions on N, chalcogens and halogens. They were ranked by their free energy in ωB97M-V, the main method, less 8 kJ/mol for each bound water, which is our estimate of its gain from outer waters. The lowest was given outer waters, as were any close second and any likely form with one or two more bound waters, which may last only among outer ones. The lowest of those was then taken, by that method and the potential's vibrations, or by DFT's own where those were in doubt. It's used in every method. The model with no outer waters uses the form from which that cluster was begun, which needn't be its own lowest. Except under its clusters, a species is described below as it is with no outer waters.", "outer_waters": "The learned potential searched about 250 arrangements of the outer waters on that form, and B3LYP-D4 relaxed the whole of the likeliest cluster in which the solute keeps its protons and ligands. Its vibrations are from one-sided differences of DFT's forces, less the potential's estimate of their anharmonic error. A solute X has the chemical potential of X(H₂O)₁₂, less that of (H₂O)₁₂ at a twelfth of the liquid's concentration. One minimum so stands for the liquid's many arrangements. Bound waters may come off as it relaxes, which leaves more than 12 outer ones, and those further ones are subtracted at water's own chemical potential. The solute's conformation isn't searched again among the waters, so it may keep an inner hydrogen bond that they would really open. A free ligand, or an ion with only water's ligands, usually has the mean of two or three independent searches. Any CCSD(T) value with outer waters is ωB97M-V's, plus what CCSD(T) changes in the reaction without them, in which each proton is for this counted as H₃O⁺ less H₂O. There is none if a species has another form among the waters.", "free_energies": "All methods share the terms for nuclear motion: a rigid rotor with B3LYP-D4's unscaled harmonic vibrations, from differences of its forces, with Grimme's free-rotor entropy for modes under about 100 cm⁻¹. Small imaginary wavenumbers, which waters' nearly free turns often give, count as real. The terms include the spin's multiplicity and the symmetry number, which for a complex and its clusters is that of its donors on the nearest ideal polyhedron, halved if it's chiral and its ligand isn't. A linear complex has the whole molecule's, if that is larger. Other forms, conformers and orbital degeneracy aren't counted. Solutes are at 1 mol/L, and water is the pure liquid.", "energies": "Final energies are single points by PySCF, in the def2-TZVPD basis with density fitting, in SMD's continuum of water at 25 °C, with SMD18's radii for Br and I and at least 2 Å for each metal. Elements past Kr have def2's scalar-relativistic core potentials, and there is no other relativity, no spin–orbit coupling and no counterpoise correction. The second continuum is C-PCM, with 1.2 times the van der Waals radii (1.32 Å for H, and at least 2.4 Å for metals) and no surface tensions. The values in a vacuum are on the same structures. There most ions with two or more negative charges don't bind their last electrons, which only the basis holds in. CCSD(T) is a composite estimate of its basis limit in a vacuum, with ωB97M-V's solvation energy added: Hartree–Fock in quadruple zeta, MP2's correlation extrapolated from triple and quadruple zeta (both by PySCF), and Psi4's DLPNO-CCSD(T) less its local MP2 in triple zeta, with its normal cut-offs, but for a tight one on pairs and looser ones on triples. The bases are jun-cc-pV(n+d)Z for H, B to F and Al to Cl, cc-pwCVnZ for the d block, and aug-cc-pwCVnZ less its highest diffuse shell for the heavier p block, with core potentials from Cu on. The d block's outer cores and the heavier p block's d shells are correlated, and other cores are frozen. On 14 small reactions of ours, the local approximation was 0.014 eV (0.6% of their mean size) from canonical CCSD(T) on average, and at most 0.04 eV (3%), and bound every complex a little too weakly.", "water": "With outer waters, a water molecule's chemical potential is the step from (H₂O)₁₂ to (H₂O)₁₃, by the means of about 16 searches of each. Without them, it's that of one molecule in the continuum, at 55.34 mol/L.", "properties": "Charges, spins and Wiberg's bond orders are of ωB97M-V's orbitals in SMD, in intrinsic atomic orbitals that are built on the free atoms' Hartree–Fock orbitals. The frontier levels are that calculation's too, where the lowest empty one is often a diffuse state, and the dipole is about the centre of mass.", "tests": "Of 464 species that were searched again with twice the starts, 13 came out over 14 kJ/mol lower with outer waters, which is 2.5 powers of ten in a constant, and 13 as much higher. The largest fall was 25 kJ/mol. Of 925 searches of outer waters on ions that had several, 1 ended over 25 kJ/mol above their middle one, or the lower of two. Such a stray is left out, but wouldn't be noticed in a complex with a ligand, which nearly always has only one. In 189 reactions with no outer waters, ωB97M-V/def2-QZVPPD was 2.9 kJ/mol from the main method on average (4.2% of their free energies' mean size). In 189 reactions with no outer waters, ωB97M-V by Psi4 was 0.9 kJ/mol from the main method on average (1.3% of their free energies' mean size).", "runs": "The runs below include those on rival forms, whose warnings needn't apply to the forms that are used."}, "results": [{"model": "with 12 outer waters", "equation": "[Sn(OH)₄(H₂O)₂] + H₃PO₄ ⇌ [Sn(H₂PO₄)(OH)₃(H₂O)₂] + H₂O", "known_error": "We found too few measured constants of this sort to check it. As a rough guide, this is the check of our binding constants. Against 553 binding constants that were measured, or follow from measured constants, ωB97M-V's values with 12 outer waters were 2.5 powers of ten off on average (50% of their mean size), with a mean error of +1.8.", "scatter": "Independent searches of one solute's outer waters scatter by about 6 kJ/mol, which here is a standard deviation of about 1.3 in the value.", "log₁₀ K of exchange": {"ωB97M-V": 3.8, "PBE0-D3(BJ)": 2.3, "r²SCAN-D4": 0.8, "CCSD(T)": 4.2}, "agreement": "The 4 methods agree in sign, and span 3.4, or 89% of ωB97M-V's value. They share the structures and the model of the water, whose errors aren't in that spread."}, {"model": "with no outer waters", "equation": "[Sn(OH)₄(H₂O)₂] + H₃PO₄ ⇌ [Sn(H₂PO₄)(OH)₃(H₂O)₂] + H₂O", "known_error": "We found too few measured constants of this sort to check it. As a rough guide, this is the check of our binding constants. Against 553 binding constants that were measured, or follow from measured constants, ωB97M-V's values with no outer waters were 9.3 powers of ten off on average (185% of their mean size), with a mean error of +9.3.", "log₁₀ K of exchange": {"ωB97M-V": 7.0, "PBE0-D3(BJ)": 7.9, "r²SCAN-D4": 7.6, "LC-ωPBE-D3(BJ)": 8.0, "CCSD(T)": 7.4}, "agreement": "The 5 methods agree in sign, and span 1.0, or 14% of ωB97M-V's value. They share the structures and the model of the water, whose errors aren't in that spread.", "in_another_continuum": {"ωB97M-V in C-PCM": 6.9}}], "free_energy's_parts_kJ_per_mol": {"ωB97M-V energy in a vacuum": 13.8, "ωB97M-V SMD solvation": -90.5, "B3LYP-D4 nuclear motion, with spin and symmetry": 36.5, "total with no outer waters": -40.2, "ωB97M-V change to the model with outer waters": 18.6, "total with 12 outer waters": -21.6}, "species": [{"species": "[Sn(OH)₄(H₂O)₂]", "spin": "singlet", "coordination_number": 6, "shape": "distorted octahedral", "opposite_each_other": ["H₂O and OH", "H₂O and OH", "OH and OH"], "bonds_to_the_centre": [{"donor": "OH", "B3LYP-D4_lengths_Å": [2.021, 2.025, 2.031, 2.033], "ωB97M-V_bond_orders": [0.61, 0.6, 0.59, 0.59]}, {"donor": "H₂O", "B3LYP-D4_lengths_Å": [2.294, 2.31], "ωB97M-V_bond_orders": [0.26, 0.26]}], "ωB97M-V_charges_e": {"Sn": 1.96, "OH, on average": -0.58, "H₂O, on average": 0.17}, "most_positive_proton": {"on": "O", "ωB97M-V_charge_e": 0.441, "B3LYP-D4_bond_length_Å": 0.973}, "ωB97M-V_levels_eV": {"highest filled": -10.799, "lowest empty": 0.226}, "ωB97M-V_dipole_D": 6.47, "ωB97M-V_SMD_solvation_energy_kJ_per_mol": -150.7, "CCSD_T1_diagnostic": 0.0139, "B3LYP-D4_zero_point_energy_kJ_per_mol": 263.0, "symmetry_number": 2, "searched": {"relaxations by the learned potential": 264, "constitutions ranked by DFT": 7, "forms that DFT began to relax": 6}, "other_forms": [{"form": "[Sn(OH)₄(H₂O)]", "spin": "singlet", "shape": "trigonal bipyramidal", "donors": {"OH": 4, "H₂O": 1}, "free_energy_above_it_with_no_outer_waters_kJ_per_mol": {"ωB97M-V": 6.1, "PBE0-D3(BJ)": 0.9, "r²SCAN-D4": 8.9, "LC-ωPBE-D3(BJ)": 1.5}}, {"form": "[Sn(OH)₄]", "spin": "singlet", "shape": "tetrahedral", "donors": {"OH": 4}, "free_energy_above_it_with_no_outer_waters_kJ_per_mol": {"ωB97M-V": 16.1, "PBE0-D3(BJ)": 5.6, "r²SCAN-D4": 22.8, "LC-ωPBE-D3(BJ)": 7.2}}], "its_clusters_with_outer_waters": [{"hydrogen_bonds_given_to_the_outer_waters": 7, "hydrogen_bonds_taken_from_them": 8, "ωB97M-V_charge_on_them_e": -0.06, "B3LYP-D4_bonds_to_the_centre_Å": {"OH": [2.044, 2.057, 2.064, 2.069], "H₂O": [2.174, 2.203]}, "ωB97M-V_chemical_potential_less_that_with_no_outer_waters_kJ_per_mol": -13.4}, {"hydrogen_bonds_given_to_the_outer_waters": 8, "hydrogen_bonds_taken_from_them": 7, "ωB97M-V_charge_on_them_e": -0.03, "B3LYP-D4_bonds_to_the_centre_Å": {"OH": [2.028, 2.057, 2.068, 2.069], "H₂O": [2.182, 2.188]}, "ωB97M-V_chemical_potential_less_that_with_no_outer_waters_kJ_per_mol": -26.0}, {"hydrogen_bonds_given_to_the_outer_waters": 7, "hydrogen_bonds_taken_from_them": 8, "ωB97M-V_charge_on_them_e": -0.12, "B3LYP-D4_bonds_to_the_centre_Å": {"OH": [2.037, 2.054, 2.064, 2.07], "H₂O": [2.174, 2.179]}, "ωB97M-V_chemical_potential_less_that_with_no_outer_waters_kJ_per_mol": -25.1}]}, {"species": "H₃PO₄", "spin": "singlet", "the_ligands'_movable_protons_are_on": {"phosphoryl O": 3}, "most_positive_proton": {"on": "O", "ωB97M-V_charge_e": 0.447, "B3LYP-D4_bond_length_Å": 0.974}, "ωB97M-V_most_negative_donor's_charge_e": -1.07, "ωB97M-V_levels_eV": {"highest filled": -11.411, "lowest empty": 0.732}, "ωB97M-V_dipole_D": 5.22, "ωB97M-V_SMD_solvation_energy_kJ_per_mol": -77.8, "CCSD_T1_diagnostic": 0.0125, "B3LYP-D4_zero_point_energy_kJ_per_mol": 125.3, "symmetry_number": 1, "searched": {"relaxations by the learned potential": 176, "constitutions ranked by DFT": 1, "forms that DFT began to relax": 5}, "its_clusters_with_outer_waters": [{"hydrogen_bonds_given_to_the_outer_waters": 3, "hydrogen_bonds_taken_from_them": 3, "ωB97M-V_charge_on_them_e": 0.23, "ωB97M-V_chemical_potential_less_that_with_no_outer_waters_kJ_per_mol": -22.8}, {"hydrogen_bonds_given_to_the_outer_waters": 3, "hydrogen_bonds_taken_from_them": 5, "ωB97M-V_charge_on_them_e": 0.2, "ωB97M-V_chemical_potential_less_that_with_no_outer_waters_kJ_per_mol": -31.6}, {"hydrogen_bonds_given_to_the_outer_waters": 3, "hydrogen_bonds_taken_from_them": 4, "ωB97M-V_charge_on_them_e": 0.23, "ωB97M-V_chemical_potential_less_that_with_no_outer_waters_kJ_per_mol": -32.0}]}, {"species": "[Sn(H₂PO₄)(OH)₃(H₂O)₂]", "spin": "singlet", "coordination_number": 6, "shape": "octahedral", "opposite_each_other": ["H₂O and OH", "H₂O and phosphoryl O of H₂PO₄", "OH and OH"], "bonds_to_the_centre": [{"donor": "phosphoryl O of H₂PO₄", "B3LYP-D4_lengths_Å": [2.089], "ωB97M-V_bond_orders": [0.45]}, {"donor": "OH", "B3LYP-D4_lengths_Å": [1.996, 2.032, 2.041], "ωB97M-V_bond_orders": [0.66, 0.58, 0.57]}, {"donor": "H₂O", "B3LYP-D4_lengths_Å": [2.229, 2.239], "ωB97M-V_bond_orders": [0.31, 0.3]}], "ωB97M-V_charges_e": {"Sn": 1.98, "H₂PO₄": -0.87, "H₂O, on average": 0.2, "OH, on average": -0.51}, "the_ligands'_movable_protons_are_on": {"phosphoryl O": 2}, "most_positive_proton": {"on": "O", "ωB97M-V_charge_e": 0.449, "B3LYP-D4_bond_length_Å": 0.974}, "ωB97M-V_levels_eV": {"highest filled": -10.887, "lowest empty": 0.116}, "ωB97M-V_dipole_D": 26.44, "ωB97M-V_SMD_solvation_energy_kJ_per_mol": -288.1, "CCSD_T1_diagnostic": 0.014, "B3LYP-D4_zero_point_energy_kJ_per_mol": 338.0, "symmetry_number": 1, "searched": {"relaxations by the learned potential": 660, "constitutions ranked by DFT": 57, "forms that DFT began to relax": 12}, "B3LYP-D4_harmonic_wavenumbers_cm⁻¹": "45 79 96 115 135 153 154 162 180 190 200 207 214 228 236 256 278 305 319 332 374 385 484 490 491 494 519 531 553 592 680 716 778 796 848 855 893 907 909 967 1200 1266 1320 1571 1579 3015 3067 3706 3720 3775 3778 3780 3782 3794", "B3LYP-D4_atoms_Å": "Sn 0.000 0.000 0.000; O 1.337 1.554 -0.406; P 2.610 1.414 -1.283; O 3.486 0.266 -0.613; O 2.123 0.855 -2.691; O 3.415 2.641 -1.465; O -1.286 -1.735 0.589; O -0.042 -0.494 -1.980; O 1.573 -1.165 0.545; O 0.104 0.627 2.136; O -1.634 1.145 0.060; H 2.905 -0.410 -0.148; H 1.312 0.264 -2.595; H -0.943 -2.300 1.306; H -2.201 -1.504 0.832; H -0.031 -1.454 -2.127; H 1.481 -2.072 0.211; H 0.532 -0.003 2.742; H -0.736 0.891 2.552; H -2.017 1.217 -0.829", "its_clusters_with_outer_waters": [{"hydrogen_bonds_given_to_the_outer_waters": 7, "hydrogen_bonds_taken_from_them": 7, "ωB97M-V_charge_on_them_e": 0.11, "B3LYP-D4_bonds_to_the_centre_Å": {"phosphoryl O of H₂PO₄": [2.105], "OH": [2.026, 2.061, 2.061], "H₂O": [2.136, 2.17]}, "ωB97M-V_chemical_potential_less_that_with_no_outer_waters_kJ_per_mol": -40.7}], "the_first_cluster's_B3LYP-D4_atoms_Å": "Sn 0.000 0.000 0.000; O 1.191 1.734 0.069; P 2.362 2.008 -0.889; O 3.387 0.802 -0.699; O 1.806 1.906 -2.369; O 3.044 3.317 -0.690; O -1.111 -1.823 0.059; O -0.028 0.035 -2.061; O 1.746 -1.088 0.117; O 0.057 0.065 2.169; O -1.645 1.167 0.186; H 2.898 -0.011 -0.333; H 1.085 1.196 -2.432; H -1.010 -2.407 0.877; H -2.106 -1.740 -0.157; H 0.404 -0.780 -2.397; H 1.770 -1.702 -0.651; H 0.547 -0.696 2.579; H -0.852 0.162 2.576; H -2.211 1.085 -0.608; O -2.494 0.654 2.662; H -2.359 0.900 1.708; H -2.476 1.525 3.128; O -2.733 0.413 -2.363; H -1.765 0.259 -2.494; H -3.021 0.991 -3.084; O 1.600 -2.076 2.619; H 1.889 -1.856 1.695; H 2.397 -2.132 3.167; O 1.287 4.961 0.776; H 1.946 4.424 0.280; H 1.684 5.088 1.651; O -2.204 3.248 3.574; H -1.494 3.342 4.227; H -1.796 3.508 2.707; O -4.730 -0.722 1.802; H -5.487 -0.121 1.737; H -4.017 -0.193 2.232; O -0.760 -3.378 2.146; H 0.106 -3.038 2.472; H -1.392 -3.185 2.856; O -1.262 3.773 1.069; H -0.341 4.096 0.949; H -1.297 2.867 0.681; O -3.605 -1.554 -0.571; H -3.513 -0.819 -1.215; H -4.061 -1.181 0.224; O 3.960 -0.728 -3.071; H 3.871 -0.094 -2.331; H 3.873 -0.186 -3.871; O 5.665 3.655 -1.518; H 4.739 3.528 -1.210; H 6.203 3.175 -0.873; O 1.692 -2.161 -2.479; H 1.665 -3.036 -2.895; H 2.522 -1.728 -2.798"}], "run_times": ["a search by a learned potential (OrbMol-v2, with a cheap continuum), with single points by B3LYP-D4 in C-PCM water in PySCF, 3 runs (3 to 15 atoms): 18 to 136 s each on 8 vCPUs (AMD EPYC).", "relaxation of the likeliest forms by B3LYP-D4 in C-PCM water, in PySCF, 4 runs (15 to 20 atoms): 144 to 870 s each on 8 vCPUs (AMD EPYC, Intel Xeon).", "a search by a learned potential (OrbMol-v2, with a cheap continuum), with single points and forces by B3LYP-D4 in C-PCM water in PySCF (15 atoms): 153 s on 8 vCPUs (AMD EPYC).", "relaxation of the likeliest forms by B3LYP-D4 in C-PCM water, in PySCF, 2 runs (3 to 8 atoms): 17 to 136 s each on 4 vCPUs (AMD EPYC).", "vibrations by B3LYP-D4 in C-PCM water, in PySCF, 4 runs (3 to 12 atoms): 5 to 327 s each on 4 vCPUs (AMD EPYC).", "def2-TZVPD single points in PySCF, in four functionals in SMD water, and in ωB97M-V also in C-PCM and a vacuum, 14 runs (3 to 20 atoms): 11 to 610 s each on 4 vCPUs (AMD EPYC, Intel Xeon).", "vibrations by B3LYP-D4 in C-PCM water, in PySCF, 2 runs (15 to 20 atoms): 179 to 487 s each on 16 vCPUs (AMD EPYC, Intel Xeon).", "a search of outer waters by a learned potential (OrbMol-v2, with a cheap continuum), 7 runs (44 to 56 atoms): 541 to 1,070 s each on 32 vCPUs (AMD EPYC, Intel Xeon).", "relaxation with outer waters by B3LYP-D4 in C-PCM water, in PySCF, 7 runs (44 to 56 atoms): 554 to 872 s each on 16 vCPUs (AMD EPYC, Intel Xeon).", "vibrations with outer waters by B3LYP-D4 in C-PCM water, in PySCF, 12 runs (44 to 56 atoms): 1,308 to 2,540 s each on 32 vCPUs (AMD EPYC, Intel Xeon).", "def2-TZVPD single points in PySCF, in three functionals in SMD water, 6 runs (44 to 51 atoms): 518 to 1,234 s each on 16 vCPUs (AMD EPYC, Intel Xeon).", "a search by a learned potential (OrbMol-v2, with a cheap continuum), with single points by B3LYP-D4 in C-PCM water in PySCF (20 atoms): 295 s on 16 vCPUs (AMD EPYC).", "a search by a learned potential (OrbMol-v2, with a cheap continuum), with single points and forces by B3LYP-D4 in C-PCM water in PySCF, 2 runs (20 atoms): 319 to 416 s each on 16 vCPUs (AMD EPYC).", "def2-TZVPD single points in PySCF, in three functionals in SMD water (56 atoms): 955 s on 32 vCPUs (Intel Xeon)."]}